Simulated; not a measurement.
{"formula": "InSb2Se4Br", "space_group": "C2/m", "property": "the gap in a hybrid made for molecules, with unscreened exchange at long range", "method": {"name": "a long-range corrected hybrid, starting from the crystal as relaxed in r²SCAN+rVV10", "program": "dft", "settings": {"hybrid": "CAM-B3LYP"}, "run_in": "CAM-B3LYP", "as_run": ["The DFT code calculated the crystal as relaxed in r²SCAN+rVV10, with no atom moved, in CAM-B3LYP, which has 19% exact exchange at short range and 65% at long range, with parameters fitted to molecules."], "in_general": "CAM-B3LYP (Yanai et al., 2004) and LC-ωPBE (Vydrov and Scuseria, 2006) lack a crystal's screening. Spin–orbit coupling and zero-point motion are left out. Allowing for those, in our tests CAM-B3LYP's gaps were 1 to 3 eV too wide in semiconductors and main-group oxides, and LC-ωPBE's 4 to 5, reaching 5 and 7 with partly filled d shells. CAM-B3LYP was within about 1 eV in alkali halides and alkaline-earth fluorides. The DFT code gives the levels and the moments. Our own scripts find the band edges, taking levels between the k-mesh's points from a like hybrid of shorter range."}, "notes": ["The DFT code calculated the crystal as relaxed in r²SCAN+rVV10, with no atom moved, in CAM-B3LYP, which has 19% exact exchange at short range and 65% at long range, with parameters fitted to molecules."], "values": {"band_gap_by_CAM-B3LYP_in_eV": 3.9}, "structure": {"cell": {"a": 20.929, "b": 4.005, "c": 12.056, "beta": 118.65}, "sites": [["In", "4i", 0.1636, 0, 0.4394], ["Sb", "4i", 0.2038, 0, 0.0933], ["Sb", "4i", 0.4523, 0, 0.2222], ["Se", "4i", 0.0381, 0, 0.2162], ["Se", "4i", 0.1798, 0, 0.8594], ["Se", "4i", 0.2877, 0, 0.6556], ["Se", "4i", 0.4015, 0, 0.9768], ["Br", "4i", 0.395, 0, 0.4669]], "relaxed_in": "r²SCAN+rVV10", "starting_structure": "a measured one from the Crystallography Open Database"}, "notes_on_the_results": {"notes": ["Band gap (CAM-B3LYP): 3.90 eV, indirect, from a point near k = (0.52, 0, 0.04) to a point near k = (0.67, 0, −0.5). At their nearest, the two edges' k-points lie 0.30 Å⁻¹ apart. The least direct gap is 4.01 eV, at a point near k = (0.5, 0, −0.5). r²SCAN+rVV10's own gap is 1.27 eV, and its least direct gap is 1.36 eV. Here k is in the reciprocal axes of the conventional cell."]}, "run_times": {"this_calculation": ["CAM-B3LYP single point (16 atoms, 48 k-points): 2.9 h on 32 vCPUs (Intel Xeon).", "The DFT code, double-range-separated hybrid single point with band energies (16 atoms, 48 k-points, bands at 6 k-points): 70 min on 32 vCPUs (AMD EPYC).", "Together these used 129 vCPU-hours."]}}